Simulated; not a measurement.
{"formula": "Ni3PdSe8", "space_group": "C2/m", "property": "one free layer's structure and bands, and the energy to peel it off the crystal", "method": {"name": "r²SCAN+rVV10, with HSE06 for the gap that is marked so", "program": "dft", "known_error": "In our tests its exfoliation energies lay within the wide scatter of measurements for three crystals and 35% under the one measurement for a fourth, the gaps of 11 monolayers were on average a fifth narrower than tunnelling spectra give on a substrate (which itself narrows them), and the ionisation energies of three dichalcogenides were within 0.15 eV of the usual values on a substrate, so that with the narrow gaps their affinities came out 0.4 to 0.6 eV too large, while wide-gap BN's ionisation energy was 1.5 eV too small. Those tests were all without HSE06."}, "notes": ["The layer's values leave out spin–orbit coupling.", "The shortest contact between the crystal's layers is Se–Se.", "The layer was relaxed with about 14 Å of vacuum between its images, keeping its symmetry, and wasn't tested for distortions or unstable vibrations. Its cell is converged to about 0.3% by its stress, with any steps made between relaxations in fixed cells.", "The space group and the ground state are the bulk crystal's, as are the sizes of the errors in the later notes, though their warnings about the method hold for the layer too."], "caution": "Some of these results are doubtful; see the notes after them.", "structure": {"free_layer": {"layer_group_in_its_standard_setting": "p-3m1", "cell": {"a": 7.058, "b": 7.058, "gamma": 120.0}, "columns": ["element", "x", "y", "height_Å"], "atoms": [["Ni", 0.0, 0.5, 0.0], ["Ni", 0.5, 0.0, 0.0], ["Ni", 0.5, 0.5, 0.0], ["Pd", 0.0, 0.0, 0.0], ["Se", 0.1733, 0.3466, -1.287], ["Se", 0.1733, 0.8267, -1.287], ["Se", 0.6533, 0.8267, -1.287], ["Se", 0.6667, 0.3333, -1.237], ["Se", 0.3333, 0.6667, 1.237], ["Se", 0.3466, 0.1733, 1.287], ["Se", 0.8267, 0.1733, 1.287], ["Se", 0.8267, 0.6533, 1.287]], "relaxed_in": "r²SCAN+rVV10"}, "bulk_crystal": {"cell": {"a": 12.271, "b": 7.11, "c": 6.733, "beta": 125.56}, "sites": [["Ni", "2a", 0, 0, 0], ["Ni", "4e", 0.25, 0.25, 0], ["Pd", "2b", 0, 0.5, 0], ["Se", "4i", 0.2384, 0, 0.2251], ["Se", "4i", 0.2523, 0, 0.7667], ["Se", "8j", 0.0125, 0.2401, 0.7673]], "relaxed_in": "r²SCAN+rVV10", "starting_structure": "a calculated one from the Alexandria database"}}, "values": {"exfoliation_energy_meV_per_Å2": 23.3, "exfoliation_energy_meV_per_atom": 85, "exfoliation_energy_from_a_better_stacking_meV_per_Å2": 29.4, "layer_band_gap_eV": 0.3, "layer_gap_is_direct": false, "layer_least_direct_gap_eV": 0.92, "layer_valence_top_at": "Γ", "layer_conduction_bottom_at": "a point 0.9 of the way from Γ to M", "layer_band_gap_hse06_eV": 0.59, "layer_ionisation_energy_eV": 5.3, "layer_electron_affinity_eV": 4.99, "layer_magnetic_order": "none", "layer_thickness_between_outermost_nuclei_Å": 2.57, "layer_strain_when_freed_percent": {"least": -0.7, "greatest": -0.4}, "layer_spacing_in_the_crystal_Å": 5.48, "shortest_contact_between_layers_Å": 3.43}, "ground_state": {"method": "r²SCAN+rVV10", "program": "dft", "energy_above_hull_meV_per_atom": 38, "magnetic_order": "none"}, "notes_on_the_results": {"notes": ["By an estimate from runs of rigid layers, the crystal would gain 6.1 meV/Å² by sliding its layers to another stacking.", "Where the edges lie is less sure than the gap, since other valleys may come close.", "In HSE06, by the DFT code, at the same positions and without spin–orbit coupling, the layer's gap is 0.59 eV, indirect by 0.70 eV. The crystal's gap in HSE06 is zero."]}, "run_times": {"this_property": ["r²SCAN+rVV10 single point, 34 runs (12 atoms): from 18 s (64 k-points, cell with vacuum) to 2.1 min (768 k-points) on 16 vCPUs, summing to 32 min.", "r²SCAN+rVV10 single point (12 atoms, 25 k-points, cell with vacuum): 15 s on 4 vCPUs (Intel Xeon).", "r²SCAN+rVV10 relaxation in a fixed cell, 4 runs (12 atoms, 64 k-points, cell with vacuum, 4 steps): 14 to 23 s each on 16 vCPUs, summing to 76 s.", "r²SCAN+rVV10 single point with band energies, 3 runs (12 atoms, 25 k-points, cell with vacuum): from 18 s (bands at 52 k-points) to 36 s (bands at 44 k-points) on 16 vCPUs (Intel Xeon), summing to 73 s.", "r²SCAN+rVV10 single point with band energies, 3 runs (12 atoms, 25 k-points, cell with vacuum): from 22 s (bands at 6 k-points) to 25 s (bands at 11 k-points) on 4 vCPUs (Intel Xeon), summing to 71 s.", "HSE06 single point with band energies (12 atoms, 36 k-points, bands at 3 k-points, cell with vacuum): 44 s on 32 vCPUs (AMD EPYC).", "HSE06 single point with band energies (12 atoms, 4×4×4 k-mesh, bands at 3 k-points): 47 s on 16 vCPUs (AMD EPYC).", "HSE06 single point (12 atoms, 36 k-points, cell with vacuum): 25 s on 32 vCPUs (AMD EPYC).", "HSE06 single point (12 atoms, 4×4×4 k-mesh): 31 s on 16 vCPUs (AMD EPYC).", "Together these used 10 vCPU-hours."]}}